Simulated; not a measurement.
{"formula": "CoAlSi", "space_group": "P2_1/m", "property": "relaxed structure and formation energy", "method": {"name": "r²SCAN", "program": "dft", "known_error": "On alloys and other crystals with few anions or none in our tests, it missed measured formation enthalpies by 0.05 eV per atom and volumes by 1.5% on average. Its competing phases and elements may have used one too. Put on one zero, their energies agreed within 0.13 meV per atom in nine of ten, but about one magnetic run in fifty ended in another state."}, "notes": ["A learned potential took the relaxation's first steps, and DFT finished it. No distortion of lower symmetry was looked for, except any that an order of spins or orbitals brings, so the crystal may be unstable against one.", "The hull is built from a list of measured and predicted phases of these elements, in the same method. Most of those were relaxed by a learned potential and then loosely by DFT, which in a few left the potential's cell as it was.", "In our tests the cohesive energies of 22 transition metals missed by 0.4 eV per atom on average, and a compound carries its elements' errors in proportion.", "The states at the Fermi level are averaged over about 0.1 eV.", "The formation energy is relative to ferromagnetic fcc Co (lower in r²SCAN than its usual form), fcc Al and diamond Si.", "Our list of phases has no other structure of this formula, so none was compared.", "r²SCAN puts the magnetic metals Cr, Fe and Co too low in energy beside many of their compounds, so one that has been made can seem unstable, most of all where that element is among its competing phases. In our tests, the formation energies of CoSb, Co₂P, Zr₂Co, HfCo₂, FeGe, FeSi and Cr₃Si lay about 0.1 to 0.2 eV per atom above measured ones, but those of Pt's alloys with Cr or Fe (CrPt₃, FePt, FePt₃ and Fe₃Pt) lay about as far below."], "structure": {"cell": {"a": 4.54, "b": 3.862, "c": 4.836, "beta": 108.68}, "sites": [["Co", "2e", 0.1217, 0.25, 0.3876], ["Al", "2e", 0.1496, 0.25, 0.8988], ["Si", "2e", 0.6208, 0.25, 0.399]], "relaxed_in": "r²SCAN", "before_relaxation": {"source": "a calculated one from the Alexandria database", "space_group": "P2_1/m", "cell": {"a": 4.573, "b": 3.897, "c": 4.881, "beta": 108.77}, "sites": [["Co", "2e", 0.1214, 0.25, 0.3873], ["Al", "2e", 0.1526, 0.25, 0.9002], ["Si", "2e", 0.6206, 0.25, 0.3979]]}}, "values": {"formation_energy_eV_per_atom": -0.365, "energy_above_hull_meV_per_atom": 67, "cohesive_energy_eV_per_atom": 4.69, "band_gap_eV": 0.0, "states_at_fermi_level_per_eV_per_atom": 0.49, "unenhanced_sommerfeld_coefficient_mJ_per_K2_per_mol_of_atoms": 1.16, "density_g_per_cm3": 4.71, "volume_Å3_per_atom": 13.39, "magnetic_order": "none", "dimensions_of_bonding": 3, "is_polar": false, "nearest_neighbours_Å": {"Co–Si": 2.25, "Co–Al": 2.41}, "neighbours": {"Co": "4 Si (1 at 2.25, 1 at 2.29 and 2 at 2.32 Å), 4 Al (1 at 2.41, 1 at 2.44 and 2 at 2.46 Å) and 2 Co at 2.63 Å", "Al": "4 Co (1 at 2.41, 1 at 2.44 and 2 at 2.46 Å), 4 Si (1 at 2.67, 2 at 2.80 and 1 at 2.81 Å) and 2 Al at 2.72 Å", "Si": "4 Co (1 at 2.25, 1 at 2.29 and 2 at 2.32 Å), 2 Si at 2.56 Å and 4 Al (1 at 2.67, 2 at 2.80 and 1 at 2.81 Å)"}, "lowest_mixture_of_other_formulas": [{"formula": "Co2Al3Si", "space_group": "Fd-3m", "share_of_atoms": 0.667, "formation_energy_eV_per_atom": -0.447, "structure_is_by_analogy": true}, {"formula": "CoSi2", "space_group": "Fm-3m", "share_of_atoms": 0.333, "formation_energy_eV_per_atom": -0.401, "structure_is_from": "the Materials Project"}], "energy_above_that_mixture_meV_per_atom": 67}, "notes_on_the_results": {"notes": ["No lower state came from starting with parallel or opposed spins. The first, coarse run had moments, which died in the relaxation."]}, "run_times": {"relaxation_and_ground_state": ["The learned potential PET-OMat, first guess at the structure, which DFT may not use (6 atoms): 10 s on 4 vCPUs (AMD EPYC).", "r²SCAN single point, 9 runs (6 atoms): from 5 s (120 k-points, spin-polarised) to 14 s (420 k-points, spin-polarised, light settings) on 4 vCPUs (AMD EPYC), summing to 79 s.", "r²SCAN single point, 4 runs (12 atoms, spin-polarised, light settings): from 6 s to 8 s (both of those: 200 k-points) on 16 vCPUs (AMD EPYC), summing to 27 s.", "r²SCAN relaxation, 2 runs (6 atoms, 440 k-points, spin-polarised, 7 steps): 12 s each on 16 vCPUs (AMD EPYC).", "r²SCAN single point with band energies (6 atoms, 560 k-points, bands at 734 k-points): 8 s on 16 vCPUs (AMD EPYC).", "Together these used 22 vCPU-minutes."]}}